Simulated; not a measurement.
{"formula": "La5Au2Sb", "space_group": "I4/mcm", "property": "plasma frequency and Fermi velocity", "method": {"name": "r²SCAN", "program": "The DFT code and BoltzTraP2 26.3.1", "known_error": "In our tests on 28 metals, its plasma frequencies missed the measured ones by 13% in the median and were mostly too high, most of all in the magnets Fe and FeSn, at 1.7 and 2.6 times the measured."}, "notes": ["BoltzTraP2 interpolated the bands from 716 irreducible k-points. The sums over the Fermi surface are at 300 K, without spin–orbit coupling. The plasma frequency is Drude's, unscreened. All electrons are taken to have one mean free path λ, which isn't calculated. Correlations that make electrons heavier are left out.", "These are the figures of the magnetic order that is given, and can change much with that order."], "caution": "The crystal's structure or ground state is in some doubt; see the notes after the results.", "values": {"plasma_frequency_eV": 2.19, "rms_fermi_velocity_1e5_m_per_s": 2.46, "resistivity_times_mean_free_path_1e-16_ohm_m2": 27.4, "lowest_plasma_frequency_eV": 1.77, "highest_plasma_frequency_eV": 2.37, "resistivity_times_mean_free_path_along_best_axis_1e-16_ohm_m2": 24.0, "resistivity_times_mean_free_path_along_worst_axis_1e-16_ohm_m2": 38.2, "spin_polarisation_of_current_percent": -6}, "structure": {"cell": {"a": 8.507, "c": 13.679}, "sites": [["La", "4c", 0, 0, 0], ["La", "16l", 0.1571, 0.6571, 0.1439], ["Au", "8h", 0.3639, 0.8639, 0], ["Sb", "4a", 0, 0, 0.25]], "relaxed_in": "r²SCAN", "starting_structure": "a calculated one, made by putting other elements into a structure from the Materials Project or the Crystallography Open Database and relaxing it with the learned potential PET-OMat"}, "ground_state": {"method": "r²SCAN", "program": "dft", "energy_above_hull_meV_per_atom": 36, "magnetic_order": "ferromagnetic"}, "notes_on_the_results": {"notes": ["The plasma frequency is 2.37 eV in the ab plane and 1.77 along c, with a root mean square of 2.19.", "The resistivity times λ is 24.0 × 10⁻¹⁶ Ω m² in the ab plane and 38.2 along c, with a harmonic mean of 27.4.", "The mean plasma frequency is 1.50 eV for the majority spin and 1.59 eV for the minority spin, which add in squares. In these sums the two spins have 0.54 and 0.39 states per eV and atom, with root-mean-square velocities of 2.22 and 2.76 × 10⁵ m/s. With one relaxation time, the current's spin polarisation is 6%, in favour of the minority spin.", "The remaining notes are on the crystal's structure and ground state.", "DFT often gives a metal weak moments that the real one lacks, so this one's may not be real."]}, "run_times": {"this_property": ["r²SCAN single point with band energies, 10 runs (16 atoms, 200 k-points, spin-polarised): from 90 s (bands at 22 k-points) to 6.0 min (bands at 320 k-points) on 16 vCPUs (Intel Xeon), summing to 37 min.", "BoltzTraP2, band interpolation and Boltzmann transport, 5 runs (16 atoms, 25 bands): from 5 s (22 irreducible k-points) to 14 s (716 irreducible k-points) on 4 vCPUs (AMD EPYC), summing to 37 s.", "Together these used 10 vCPU-hours."]}}